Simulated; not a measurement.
{"formula": "LaScSi", "space_group": "I4/mmm", "property": "surface energy and work function", "of": {"face": "(0 0 1)", "termination": "La, with Si at 0.97 Å beneath it as cut"}, "method": {"name": "r²SCAN on a slab", "program": "dft", "known_error": "In our r²SCAN tests on four faces of Fe and Ni, work functions were 0.25 to 1.0 eV too low, and Fe's mean surface energy matched measurement; other magnets' are untested."}, "notes": ["The slab was started in the crystal's magnetic order, and no other was tried at the face.", "The surface stress is rough: in our test on one face of a metal, it went from 0.8 to 1.9 N/m with the mesh and the thickness.", "The cut breaks 21.1 La–La (3.89 Å) and 10.6 La–Si (3.35 Å) bonds per nm², for the two new faces together.", "The slab is bare and stoichiometric. A learned potential (PET-OMat) chose its cut and starting positions, from which r²SCAN relaxed it. A reconstruction may have been missed, and no other thickness was tried.", "The remaining notes are on the crystal's structure and ground state.", "r²SCAN can give a metal moments that are too large, or that the real one lacks, and can choose the wrong order."], "values": {"surface_energy_J_per_m2": 0.62, "work_function_eV": 2.28, "tensile_surface_stress_averaged_over_directions_N_per_m": 1.5, "outer_atoms_move_out_from_slab_middle_A": {"La": -0.1}}, "structure": {"cell": {"a": 4.352, "c": 16.28}, "sites": [["La", "4e", 0, 0, 0.177], ["Sc", "4c", 0, 0.5, 0], ["Si", "4e", 0, 0, 0.3826]], "relaxed_in": "r²SCAN", "starting_structure": "a calculated one from the Materials Project", "slab": {"atoms": 12, "thickness_A": 16.3, "surface_cell": {"a": 4.35, "b": 4.35, "gamma": 90.0}}}, "ground_state": {"method": "r²SCAN", "program": "dft", "energy_above_hull_meV_per_atom": 0, "magnetic_order": "ferromagnetic"}, "run_times": {"this_property": ["The learned potential PET-OMat, first guess at the structure, which DFT may not use (6 atoms): 8 s on 4 vCPUs (Intel Xeon).", "The learned potential PET-OMat, screening and relaxations of candidate slabs, 3 runs (at most 96 atoms): from 24 s (1 face) to 79 s (12 faces) on 16 vCPUs, summing to 2.3 min.", "r²SCAN relaxation in a fixed cell, 6 runs (spin-polarised, cell with vacuum): from 18 s (12 atoms, 81 k-points, 4 steps) to 6.4 min (24 atoms, 36 k-points, 5 steps) on 16 vCPUs (AMD EPYC), summing to 22 min.", "r²SCAN single point, 11 runs (spin-polarised): from 22 s (12 atoms, 169 k-points, cell with vacuum) to 7.3 min (24 atoms, 78 k-points, cell with vacuum) on 16 vCPUs (AMD EPYC), summing to 30 min.", "Together these used 15 vCPU-hours.", "These runs were for 6 cuts of its faces together."]}}